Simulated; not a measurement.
{"formula": "C15H13N3O2S", "space_group": "P-1", "property": "band gap", "method": {"name": "HSE06, without phonons or spin–orbit coupling, but for the values that name the coupling", "program": "dft", "known_error": ""}, "notes": ["Coordinates of k are in the reciprocal axes of the conventional cell."], "structure": {"cell": {"a": 6.866, "b": 9.023, "c": 12.09, "alpha": 93.96, "beta": 105.02, "gamma": 110.82}, "sites": [["C", "2i", 0.0146, 0.3143, 0.0451], ["C", "2i", 0.0878, 0.1365, 0.8771], ["C", "2i", 0.1241, 0.9036, 0.1174], ["C", "2i", 0.1595, 0.8151, 0.0314], ["C", "2i", 0.2264, 0.3531, 0.0389], ["C", "2i", 0.2191, 0.3908, 0.6152], ["C", "2i", 0.2492, 0.4836, 0.4527], ["C", "2i", 0.2645, 0.2634, 0.9551], ["C", "2i", 0.2609, 0.5039, 0.341], ["C", "2i", 0.2666, 0.5561, 0.641], ["C", "2i", 0.2842, 0.6158, 0.5377], ["C", "2i", 0.3022, 0.6568, 0.315], ["C", "2i", 0.2961, 0.647, 0.7547], ["C", "2i", 0.324, 0.7695, 0.5081], ["C", "2i", 0.3322, 0.7882, 0.3971], ["H", "2i", 0.0142, 0.615, 0.8896], ["H", "2i", 0.1719, 0.2363, 0.4598], ["H", "2i", 0.2386, 0.4028, 0.2786], ["H", "2i", 0.259, 1.0026, 0.179], ["H", "2i", 0.2667, 0.566, 0.8169], ["H", "2i", 0.1855, 0.7104, 0.7459], ["H", "2i", 0.3127, 0.6779, 0.229], ["H", "2i", 0.3236, 0.8482, 0.0252], ["H", "2i", 0.3622, 0.4525, 0.1002], ["H", "2i", 0.343, 0.8694, 0.5709], ["H", "2i", 0.359, 0.9045, 0.3711], ["H", "2i", 0.4283, 0.2906, 0.9497], ["H", "2i", 0.4619, 0.7394, 0.7898], ["O", "2i", 0.0577, 0.1138, 0.2889], ["O", "2i", 0.3437, 0.0214, 0.8055], ["N", "2i", 0.1492, 0.1451, 0.6572], ["N", "2i", 0.1932, 0.2925, 0.6933], ["N", "2i", 0.2086, 0.3485, 0.5014], ["S", "2i", 0.1332, 0.0326, 0.764]], "relaxed_in": "r²SCAN+rVV10", "starting_structure": "a measured one from the Crystallography Open Database"}, "values": {"band_gap_eV": 2.34, "gap_type": "direct", "valence_top_at": "zone-boundary point k = (0, 0, 0.5)", "conduction_bottom_at": "zone-boundary point k = (0, 0, 0.5)", "least_direct_gap_eV": 2.34, "band_gap_with_spin_orbit_eV": 2.34}, "ground_state": {"method": "r²SCAN+rVV10", "program": "dft", "energy_above_hull_meV_per_atom": 269, "band_gap_eV": 1.71, "magnetic_order": "none"}, "notes_on_the_results": {"notes": ["Spin–orbit coupling doesn't change the gap in r²SCAN on this structure, and so is taken not to change HSE06's.", "The remaining notes are on the crystal's structure and ground state.", "Its volume ends 7% smaller than in the measured structure from which it began. The calculation leaves out thermal and zero-point expansion."]}, "run_times": {"this_property": ["HSE06 single point with band energies (68 atoms, 18 k-points, bands at 6 k-points): 36 s on 32 vCPUs (AMD EPYC).", "r²SCAN single point, 2 runs (68 atoms): 6 s (18 k-points) and 16 s (72 k-points) on 16 vCPUs (AMD EPYC).", "r²SCAN single point with band energies, 2 runs (68 atoms, 18 k-points): 19 s (bands at 24 k-points) and 37 s (bands at 95 k-points) on 16 vCPUs (AMD EPYC).", "r²SCAN+SOC single point with band energies (68 atoms, 18 k-points, with a search for the band edges over many further k-points): 33 s on 16 vCPUs (AMD EPYC).", "Together these used 49 vCPU-minutes.", "Of these, the runs added for a study of the band edges with spin–orbit coupling (methods run: r²SCAN, r²SCAN+SOC) used 30 vCPU-minutes.", "A calculation may also rest on runs that weren't added for it."]}}